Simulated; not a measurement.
{"series": "Responses to fields and strains: AlN with n Zn on cation sites and n Hf on cation sites, in a cell of 48 formula units, as a film at +2% strain", "what_changes": "the number n", "about": "These values are gathered from the members' own records, and the series may have further members that aren't given here. A pair of members is compared in the methods that have both. The methods disagree on it if two put it in opposite orders, each by more than any stated margin, and it's otherwise too close to tell if one is within that margin. Signs are counted likewise. A percentage is null where the mean size is within the margin. Agreement between methods doesn't show that they're right.", "quantities": [{"quantity": "the wurtzite phase's static permittivity along c", "methods_and_checks": ["DFT, for one domain at 0 K, from structures that the learned potential PET-MAD proposed. Each functional has its own relaxations. Against measurements, the static permittivity of stress-free cells in r²SCAN+rVV10 had errors of −35 to +15% (9 values) in AlN and its alloys."], "members": [{"member": "n = 0 (Al48N48)", "r²SCAN+rVV10": 9.54, "r²SCAN": 9.54, "PBEsol": 10.27, "LDA": 9.99}, {"member": "n = 4 (Al40Zn4Hf4N48)", "r²SCAN+rVV10": 11.96, "r²SCAN": 12.0, "PBEsol": 12.94, "LDA": 12.58}, {"member": "n = 8 (Al32Zn8Hf8N48)", "r²SCAN+rVV10": 14.09, "r²SCAN": 14.1, "PBEsol": 15.33, "LDA": 15.0}], "agreement": {"margin": 0.05, "all methods": {"on_each_member's_sign": {"agree": 3, "disagree": 0}, "on_each_pair's_order": {"agree": 3, "disagree": 0}}, "r²SCAN against r²SCAN+rVV10": {"on_each_member's_sign": {"agree": 3, "disagree": 0}, "on_each_pair's_order": {"agree": 3, "disagree": 0}, "mean_difference": 0.0167, "mean_absolute_difference_as_percent_of_the_mean_size": 0.1, "mean_absolute_difference_in_changes_between_members_as_percent_of_their_mean_size": 0.9}, "PBEsol against r²SCAN+rVV10": {"on_each_member's_sign": {"agree": 3, "disagree": 0}, "on_each_pair's_order": {"agree": 3, "disagree": 0}, "mean_difference": 0.983, "mean_absolute_difference_as_percent_of_the_mean_size": 8.3, "mean_absolute_difference_in_changes_between_members_as_percent_of_their_mean_size": 11.2}, "LDA against r²SCAN+rVV10": {"on_each_member's_sign": {"agree": 3, "disagree": 0}, "on_each_pair's_order": {"agree": 3, "disagree": 0}, "mean_difference": 0.66, "mean_absolute_difference_as_percent_of_the_mean_size": 5.6, "mean_absolute_difference_in_changes_between_members_as_percent_of_their_mean_size": 10.1}}}, {"quantity": "the wurtzite phase's e33, in C/m²", "methods_and_checks": ["DFT, for one domain at 0 K, from structures that the learned potential PET-MAD proposed. Each functional has its own relaxations. Against measurements, the constants e of stress-free cells in r²SCAN+rVV10 had errors of −13 to +24% (14 values) in AlN and its alloys."], "members": [{"member": "n = 0 (Al48N48)", "r²SCAN+rVV10": 1.9, "r²SCAN": 1.85, "PBEsol": 2.0, "LDA": 2.07}, {"member": "n = 4 (Al40Zn4Hf4N48)", "r²SCAN+rVV10": 2.23, "r²SCAN": 2.15, "PBEsol": 2.37, "LDA": 2.45}, {"member": "n = 8 (Al32Zn8Hf8N48)", "r²SCAN+rVV10": 2.72, "r²SCAN": 2.63, "PBEsol": 2.89, "LDA": 3.0}], "agreement": {"margin": 0.015, "all methods": {"on_each_member's_sign": {"agree": 3, "disagree": 0}, "on_each_pair's_order": {"agree": 3, "disagree": 0}}, "r²SCAN against r²SCAN+rVV10": {"on_each_member's_sign": {"agree": 3, "disagree": 0}, "on_each_pair's_order": {"agree": 3, "disagree": 0}, "mean_difference": -0.0733, "mean_absolute_difference_as_percent_of_the_mean_size": 3.2, "mean_absolute_difference_in_changes_between_members_as_percent_of_their_mean_size": 4.9}, "PBEsol against r²SCAN+rVV10": {"on_each_member's_sign": {"agree": 3, "disagree": 0}, "on_each_pair's_order": {"agree": 3, "disagree": 0}, "mean_difference": 0.137, "mean_absolute_difference_as_percent_of_the_mean_size": 6.0, "mean_absolute_difference_in_changes_between_members_as_percent_of_their_mean_size": 8.5}, "LDA against r²SCAN+rVV10": {"on_each_member's_sign": {"agree": 3, "disagree": 0}, "on_each_pair's_order": {"agree": 3, "disagree": 0}, "mean_difference": 0.223, "mean_absolute_difference_as_percent_of_the_mean_size": 9.8, "mean_absolute_difference_in_changes_between_members_as_percent_of_their_mean_size": 13.4}}}, {"quantity": "the wurtzite phase's d33 with its plane clamped, in pm/V", "methods_and_checks": ["DFT, for one domain at 0 K, from structures that the learned potential PET-MAD proposed. Each functional has its own relaxations. Against measurements, the constants d of stress-free cells in r²SCAN+rVV10 had errors of −22 to +28% (9 values) in AlN and its alloys."], "members": [{"member": "n = 0 (Al48N48)", "r²SCAN+rVV10": 5.85, "r²SCAN": 5.7, "PBEsol": 6.8, "LDA": 6.71}, {"member": "n = 4 (Al40Zn4Hf4N48)", "r²SCAN+rVV10": 8.3, "r²SCAN": 7.98, "PBEsol": 9.75, "LDA": 9.68}, {"member": "n = 8 (Al32Zn8Hf8N48)", "r²SCAN+rVV10": 12.43, "r²SCAN": 11.95, "PBEsol": 14.65, "LDA": 14.46}], "agreement": {"margin": 0.05, "all methods": {"on_each_member's_sign": {"agree": 3, "disagree": 0}, "on_each_pair's_order": {"agree": 3, "disagree": 0}}, "r²SCAN against r²SCAN+rVV10": {"on_each_member's_sign": {"agree": 3, "disagree": 0}, "on_each_pair's_order": {"agree": 3, "disagree": 0}, "mean_difference": -0.317, "mean_absolute_difference_as_percent_of_the_mean_size": 3.6, "mean_absolute_difference_in_changes_between_members_as_percent_of_their_mean_size": 5.0}, "PBEsol against r²SCAN+rVV10": {"on_each_member's_sign": {"agree": 3, "disagree": 0}, "on_each_pair's_order": {"agree": 3, "disagree": 0}, "mean_difference": 1.54, "mean_absolute_difference_as_percent_of_the_mean_size": 17.4, "mean_absolute_difference_in_changes_between_members_as_percent_of_their_mean_size": 19.3}, "LDA against r²SCAN+rVV10": {"on_each_member's_sign": {"agree": 3, "disagree": 0}, "on_each_pair's_order": {"agree": 3, "disagree": 0}, "mean_difference": 1.42, "mean_absolute_difference_as_percent_of_the_mean_size": 16.1, "mean_absolute_difference_in_changes_between_members_as_percent_of_their_mean_size": 17.8}}}, {"quantity": "the wurtzite phase's thickness coupling kt², in %", "methods_and_checks": ["DFT, for one domain at 0 K, from structures that the learned potential PET-MAD proposed. Each functional has its own relaxations. Against measurements, the coupling of stress-free cells in r²SCAN+rVV10 had errors of −4 to +94% (7 values) in AlN and its alloys."], "members": [{"member": "n = 0 (Al48N48)", "r²SCAN+rVV10": 11.6, "r²SCAN": 11.1, "PBEsol": 13.0, "LDA": 13.6}, {"member": "n = 4 (Al40Zn4Hf4N48)", "r²SCAN+rVV10": 14.9, "r²SCAN": 13.9, "PBEsol": 16.8, "LDA": 17.6}, {"member": "n = 8 (Al32Zn8Hf8N48)", "r²SCAN+rVV10": 21.3, "r²SCAN": 20.1, "PBEsol": 23.8, "LDA": 24.6}], "agreement": {"margin": 0.15, "all methods": {"on_each_member's_sign": {"agree": 3, "disagree": 0}, "on_each_pair's_order": {"agree": 3, "disagree": 0}}, "r²SCAN against r²SCAN+rVV10": {"on_each_member's_sign": {"agree": 3, "disagree": 0}, "on_each_pair's_order": {"agree": 3, "disagree": 0}, "mean_difference": -0.9, "mean_absolute_difference_as_percent_of_the_mean_size": 5.6, "mean_absolute_difference_in_changes_between_members_as_percent_of_their_mean_size": 7.2}, "PBEsol against r²SCAN+rVV10": {"on_each_member's_sign": {"agree": 3, "disagree": 0}, "on_each_pair's_order": {"agree": 3, "disagree": 0}, "mean_difference": 1.93, "mean_absolute_difference_as_percent_of_the_mean_size": 12.1, "mean_absolute_difference_in_changes_between_members_as_percent_of_their_mean_size": 11.3}, "LDA against r²SCAN+rVV10": {"on_each_member's_sign": {"agree": 3, "disagree": 0}, "on_each_pair's_order": {"agree": 3, "disagree": 0}, "mean_difference": 2.67, "mean_absolute_difference_as_percent_of_the_mean_size": 16.7, "mean_absolute_difference_in_changes_between_members_as_percent_of_their_mean_size": 13.4}}}, {"quantity": "the wurtzite phase's C33, in GPa", "methods_and_checks": ["DFT, for one domain at 0 K, from structures that the learned potential PET-MAD proposed. Each functional has its own relaxations. Against measurements, the stiffness of stress-free cells in r²SCAN+rVV10 had errors of −16 to +14% (19 values) in AlN and its alloys."], "members": [{"member": "n = 0 (Al48N48)", "r²SCAN+rVV10": 324.0, "r²SCAN": 325.0, "PBEsol": 295.0, "LDA": 308.0}, {"member": "n = 4 (Al40Zn4Hf4N48)", "r²SCAN+rVV10": 269.0, "r²SCAN": 270.0, "PBEsol": 243.0, "LDA": 253.0}, {"member": "n = 8 (Al32Zn8Hf8N48)", "r²SCAN+rVV10": 219.0, "r²SCAN": 220.0, "PBEsol": 197.0, "LDA": 208.0}], "agreement": {"margin": 1.5, "all methods": {"on_each_member's_sign": {"agree": 3, "disagree": 0}, "on_each_pair's_order": {"agree": 3, "disagree": 0}}, "r²SCAN against r²SCAN+rVV10": {"on_each_member's_sign": {"agree": 3, "disagree": 0}, "on_each_pair's_order": {"agree": 3, "disagree": 0}, "mean_difference": 1.0, "mean_absolute_difference_as_percent_of_the_mean_size": 0.4, "mean_absolute_difference_in_changes_between_members_as_percent_of_their_mean_size": 0.0}, "PBEsol against r²SCAN+rVV10": {"on_each_member's_sign": {"agree": 3, "disagree": 0}, "on_each_pair's_order": {"agree": 3, "disagree": 0}, "mean_difference": -25.7, "mean_absolute_difference_as_percent_of_the_mean_size": 9.5, "mean_absolute_difference_in_changes_between_members_as_percent_of_their_mean_size": 6.7}, "LDA against r²SCAN+rVV10": {"on_each_member's_sign": {"agree": 3, "disagree": 0}, "on_each_pair's_order": {"agree": 3, "disagree": 0}, "mean_difference": -14.3, "mean_absolute_difference_as_percent_of_the_mean_size": 5.3, "mean_absolute_difference_in_changes_between_members_as_percent_of_their_mean_size": 4.8}}}]}